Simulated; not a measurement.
{"film": "MoSi2", "face": "hexagonal MoSi₂(10-11)", "precursor": "Mo(N(CH3)2)4", "co_reactants": ["SiH4"], "about": "A calculated cycle of thermal atomic layer deposition (ALD), in growth on one face of the film itself, so it says nothing of nucleation on another material. Its values are calculated, and use a measurement only where they say so. The precursor and the process may never have been tried, and volatility wasn't calculated. * marks an adsorbed species, (g) a gas and (s) a solid. Formulas show which atoms are joined, and no multiple bonds.", "caveat": "In rev-vdW-DF2's tests of this slab with Cl, CO and an adatom, a finer k-mesh than the energies' moved an energy of adsorption by up to 0.02 eV (1.5%), a wider cell (where the site was the same) by 0.02 eV (1.3%), and more held layers by 0.03 eV (2.0%), where the percentages are of those energies' mean size. The solid MoSi2 of a cycle's reactions is the usual form, against which this one's static energy is +0.028 eV an atom in rev-vdW-DF2. The film is taken to be this form of the crystal, though it may grow in another, or be amorphous.", "series": ["Thermal ALD on hexagonal MoSi₂(10-11) with SiH4, in which the metal's precursor changes", "Thermal ALD on hexagonal MoSi₂(10-11) from Mo(N(CH3)2)4, in which the co-reactant changes", "Thermal ALD from Mo(N(CH3)2)4 and SiH4, in which the film or its face changes"], "method": {"slab": "The slab was cut from the crystal at rev-vdW-DF2's lattice (a = 4.612, c = 6.600 Å), and is 6.8 Å thick, with its lowest 45% of atoms held and Si outermost. In rev-vdW-DF2 it had the lowest surface energy, by only 0.7%, of 24 endings of 6 low-index faces that aren't polar, each in its smallest cell, at chemical potentials midway between those of the film's equilibria with its two neighbouring solids.", "dft": "Plane-wave PAW DFT in our DFT code. Each adsorbed fragment and each step was calculated alone on a slab about 11 to 14 Å wide. Learned potentials proposed poses and paths, and rev-vdW-DF2 gave the structures and the adsorbates' harmonic vibrations. r²SCAN+rVV10, optB88-vdW and RPBE are single points on those. optB88-vdW is close kin to rev-vdW-DF2, so their agreement shows little. RPBE has no dispersion, and can leave a molecule unbound on those structures, which acts as a false barrier to its landing, so its kinetics means little for bulky precursors.", "network": "The steps were listed by rule: the loss of each ligand, the scissions of small fragments, chosen transfers of H and of ligands, and the ways to volatile products. A step outside that list may be faster. A metal complex or silane that any of our cycles doses is taken only in the pose in which it lands, even where a step makes it on the face. Some have a form that is lower by 0.2 to about 2 eV, so such a step can be far too slow. A larger ligand breaks down only by the one or two routes that a rough search with the learned potential PET-MAD found easiest, and takes H in one order. That choice matters: for one Ru precursor, adding other cycles' carbon fragments cut the growth 7 to 600 times, and the precursor's own deposition thousands of times.", "rates": "Harmonic transition-state theory, on the adsorbates' own modes less a saddle's lowest, with those under 50 cm⁻¹ raised to that, and ideal gases with their full entropy. There's no tunnelling, and equivalent paths count once. Diffusion and a molecule's landing in its adsorbed state are assumed to have no barrier. An atom joins or leaves a solid, with no barrier, as a bare adatom. On a flat face a lone one usually lies well above the solid, so the last ligand may leave more easily at a real step or island. A metal atom can also do so with one of the face's O, as at a kink, and in a further run with one halogen. Either can give etching, which may or may not be real. Where DFT's layers of a compound film's own elements, or of Al or Zn, gather into islands, atoms also pass straight between those and the solids, which can speed etching as well as growth, though a step's values are a lone adatom's. Other atoms first have to leave theirs.", "simulation": "Our own mean-field rate equations, with 15 sites a nm² and nothing fitted to measurements, ran from the clean face for up to 100 cycles. Residues can go on building up for thousands, so even a growth that isn't marked as still changing may later fall, or stop. By-products never return, one with a metal, Si or B but no C or H leaves no faster than its vapour pressure in that functional allows (where it isn't also a reactant, and the calculated solids and 100 Pa of O2 can make it up; RPBE's is often many powers of ten above the others', and can give false etching), and the face keeps its structure. In a cycle, residues stay on top and block the face, and a solid that their chemical potentials favour is only noted. The precursor was also run by itself, on the steps that all its cycles on this face share, and once more with its metal's carbides, nitrides, oxides and phosphides free to grow and one atomic layer of the film within reach. Any carbon of its own can also become graphite, with no barrier, in a third such run, and in no other. In those three its own O, and its N except on a nitride, are crowded as its other fragments are. No other solid has a surface of its own, so the model can miss the growth of an oxide that ends a real window. The cycles ended sooner only where they repeated exactly, or were very slow to integrate. Any others are marked as still changing if their deposit varied by over 5% plus 0.005 atoms a nm² in the last 30, unless they swing. A swing's mean can depend on the time steps. The metal and each calculated compound of the film's two elements can grow, with no barrier to nucleation or to mixing, though a bare metal atom reaches a compound only through its pure solid, and one atomic layer of the earlier film can react in each cycle, or in the whole of a reactant's run by itself. Many windows rest on that depth. Si or B that nothing takes up stays adsorbed, so its dose limits itself by assumption. Bare foreign adatoms that are under 1e-20 a site name no solid, unless the face also holds islands of them, or bare carbon chains.", "crowding": "A fragment's binding weakens as in DFT's layers of it, or of one with the same two or more atoms other than H, and steeply beyond the densest, which a small cell can make too sharp for a large ligand. Any other, and NH3, is raised by the layer's spreading pressure times its van der Waals footprint, and if it's volatile by at most its binding. Any attraction in DFT's layers is left out, unless single atoms gather into islands. A gas with a calculated vapour pressure counts as volatile above 1e-4 Pa, a sharp switch that can itself start or stop the growth. Only this cycle's own layers lend their curves, so another cycle on this face may crowd the same fragment differently. A molecule that may lie on top of the layer takes almost no room, so one that evaporates slowly can pile up past a layer. A metal complex's saddle is raised as its reactants are, and any other by the mean of its two sides. There are no hydrogen bonds between unlike species, so NH3 and H2O are hindered too much. In 5678 of our rev-vdW-DF2 calculations of a fragment or a saddle in a layer of another, made after this rule was chosen, the mean rise was 0.52 eV, and 0.80 eV by this rule, whose mean error was 0.50 eV (77% of the rises' mean size). 40% of those layers were of O, CO, Cl or F, and 75% on pure metals. A full layer can jam, since a step's products need their whole size in it, which can give a false lack of growth. Growth can be very sensitive to those sizes: making one residue 7% smaller cut one cycle's a hundredfold, and giving fragments that differ only in H their own sizes, in place of one, moved some onsets by over 200 K, in several functionals alike. The model also assumes that H crowds only H, that bare metal atoms crowd only each other, that a co-reactant's own O, N, halogen, Si, B, Al or Zn species crowd only each other (but for O beside a halide or oxide precursor), and that all the rest crowd each other. In DFT's layers those groups do crowd each other. The assumption stands in for a real layer's defects and for reactions on top of it, so the groups' amounts can add up to more than a real face holds. One further run has a single group. Where a layer was calculated in two cells, and its lone fragment binds more strongly in the wider one than in the narrower, that gain is left out, as is any smaller repulsion."}, "checks_against_measurements": ["This model missed our pass mark against published processes (70% of each outcome right, and temperatures within 50 K, better than guessing their median and 75% in order). So did an earlier version, whose cases guided its changes. It ran at its own doses, on flat faces, and is fitted to no case, but wasn't built blind to any. Growth counted, self-limited or not, at any temperature that the paper tried, unless one foreign solid stayed favoured. The figures are rev-vdW-DF2's. Its new cases are too few for a pass. Of 6 processes that grew the metal, it grew it in 3, but all of those are just old cases with one more dose. In 6 that grew an oxide or a nitride, it grew no metal, but nothing else either. For 7 precursors, its temperatures of decomposition were a mean 219 K from the published ones (42% of the absolute temperature; +162 K with its sign), or 120 K (23%; +40 K) if their carbon can become graphite, against 85 K for guessing their median. Many of the published ones are only upper bounds, and one is disputed. On the old cases, which are no test of the changes, it grew the metal in 19 of the 24 that did (RPBE in 4, and rev-vdW-DF2 in 2 if every adsorbate crowds every other), and wrongly in 3 of the 11 that didn't. It was off by 78 K (16%; +58 K) in 18 lowest reported temperatures of growth, against 47 K for guessing, and by 267 K (50%; +255 K) in 8 of decomposition, or 126 K (24%; +37 K) with graphite, against 86 K. Temperatures outside 50 to 650 °C count as those ends, and without graphite 9 of the 15 precursors didn't decompose below 650 °C. Most of the processes that grew the metal burn the ligands of Ru, Rh or Ir, and none confirms the model's growth from a chloride, or of a silicide or an aluminide.", "The model also missed our pass mark on published processes for Co, Cu, Ni, Pt, W and four nitrides, with no silicide or aluminide among them. They were listed beforehand, but the model was then changed after runs on closely related cycles, and a few weren't calculated. In rev-vdW-DF2 it grew the metal in 13 of 15 that did (7 if every adsorbate crowds every other, and 4 in RPBE), though two of those were only a Cu precursor's own decomposition. The count stayed at 13 until more of nitrogen's steps were added, which made it 14, but that came after these results had been seen, so the gain is no test. It grew the metal in just 2 of 12 more that had been set aside as poorer tests. It grew a conducting nitride in 2 of 10 that did, and only from 450 °C. Of 28 that gave an oxide, another nitride or nothing, it wrongly grew the conductor in 11 (4 with that crowding), and nothing in 14. With O₂ or O₃ as the only co-reactant, all 12 processes of Co, Cu, Ni and W really gave oxides, but it gave the metal in 7. It was off by a mean 122 K (23% of the absolute temperature; +89 K with its sign) in 11 lowest reported temperatures of growth, most of all on the nitrides, against 79 K for guessing their median. In 11 temperatures of decomposition, many only bounds and none on Cu or Ni, it was off by 264 K (51%; +264 K), or 135 K (26%; +84 K) with graphite, against 66 K. Those figures count as 650 °C the 2 that didn't grow below that, and the 7 that didn't decompose (1 with graphite).", "Against the tabulated enthalpies of 26 whole reactions of 12 precursors (halides, carbonyls and RuO₄), for each molecule of precursor, the mean absolute error was 1.57 eV (47% of the mean size) in rev-vdW-DF2, 1.59 (47%) in r²SCAN+rVV10, 1.94 (57%) in optB88-vdW and 1.76 (52%) in RPBE. Every one was too far uphill in every method, so the methods' spread doesn't show this error. VASP repeated three of them in all but RPBE, and was a further 0.05 to 0.36 eV uphill (2% to 13% of the error). In rev-vdW-DF2, 93 differences between them of over 0.3 eV (5.1 on average) were 15% off, and 95% had the right sign. So rev-vdW-DF2 missed our pass mark (0.5 eV and 15%). For 3 that burn two precursors' ligands, the mean absolute error was 5.53 eV (8.9% of the mean size) in rev-vdW-DF2, 4.46 (7.1%) in r²SCAN+rVV10, 5.67 (9.1%) in optB88-vdW and 4.88 (7.8%) in RPBE. So rev-vdW-DF2 missed our pass mark (the same).", "Against 15 barriers of small molecules on Ru, Rh, Ir and NiAl, derived from measurements (three are those of functionals that match molecular beams, one of them RPBE), the mean absolute error was 0.41 eV (46% of the mean size) in rev-vdW-DF2, 0.50 (55%) in r²SCAN+rVV10, 0.35 (39%) in optB88-vdW and 0.16 (18%) in RPBE. On average rev-vdW-DF2 put the 7 from the gas 0.56 eV (77%) too low, the 5 splittings on the surface 0.29 eV (31%) too low and the 3 recombinations 0.28 eV (22%) too high. In rev-vdW-DF2, 29 differences between them of over 0.2 eV (0.87 on average) were 58% off, and 86% had the right sign. So rev-vdW-DF2 missed our pass mark (0.2 eV and 25%, with differences under 50% off and 85% right in sign). RPBE met it. Trends between faces are barely tested. No measured case had a halogen, a precursor or a large ligand, or was on Mo or a silicide.", "Against 9 binding energies of H, O and small molecules on Ru, Rh and Ir, derived from measurements, the mean absolute error was 0.33 eV (29% of the mean size) in rev-vdW-DF2, 0.49 (43%) in r²SCAN+rVV10, 0.33 (29%) in optB88-vdW and 0.29 (25%) in RPBE. In rev-vdW-DF2, all of them were too strong. RPBE's error is mostly that of NH₃ and two alkanes, which it binds too weakly or not at all. So rev-vdW-DF2 missed our pass mark (0.2 eV and 25%, with differences under 50% off and 85% right in sign). Trends between faces are barely tested. No measured case had a halogen, a precursor or a large ligand, or was on Mo or a compound."], "this_network": {"fragments": 55, "steps": {"with a saddle": 80, "with no saddle on their lowest proposed path": 4, "with an estimated top": 4}, "layers": 16}, "how_steps_are_given": "All are for the bare face, and count from reactants that lie apart, so crowding changes them. A rate is the constant times each reactant's coverage, and a landing's is for one site at its dose's pressure. The lists of fastest steps rank only scissions, chosen transfers and desorption, and not additions or most other reverse steps, which may be faster.", "cycle": {"simulation": "rev-vdW-DF2's at 50 °C", "outcome": "self-limited growth, off the film's composition; a dose converts or removes nearly all of the main solid within reach, so the amounts may depend on that assumed depth", "its last cycle's balance for each Mo atom, to two figures, without traces but with side reactions, which an endless supply of gas can make huge": "Mo(N(CH3)2)4(g) + 0.48 SiH4(g) → 0.11 Mo5Si3(s) + 0.15 Mo3Si(s) + 2.9 HN(CH3)2(g) + 1.1 CH3NCH2(g) + 0.11 H2(g)", "route": "One closed route along that cycle's net flows, for one unit of Mo5Si3. Others run beside it, so its net reaction needn't be the balance.", "net": {"reaction": "5 Mo(N(CH3)2)4(g) + 3 SiH4(g) → Mo5Si3(s) + 16 HN(CH3)2(g) + 4 CH3NCH2(g)", "electronic energy, and free energy at 200, 300 and 400 °C with each gas at 1 bar, in eV": {"rev-vdW-DF2": [-6.97, -15.14, -16.97, -18.77], "r²SCAN+rVV10": [-7.26, -15.43, -17.26, -19.06], "optB88-vdW": [-4.89, -13.06, -14.89, -16.69], "RPBE": [-9.4, -17.58, -19.4, -21.2]}, "by_other_methods": {"about": "Enthalpy at 298 K, partly from measurement. The gases and the solid's free atoms are in each method, in Gaussians, with rev-vdW-DF2's vibrations. It has no spin–orbit coupling, whose lowering of a heavy atom would put deposition further downhill. No rate or simulation uses it. Against the tabulated enthalpies of 12 reductions of gaseous halides and oxides by H₂, the mean absolute error was 0.46 eV (20% of the mean size) in ωB97M-V, 0.55 (23%) in ωB97M(2) and 0.35 (15%) in CCSD(T). So ωB97M-V missed our pass mark (0.5 eV and 15%). On the 26 reactions by which the slabs' methods were checked, the mean absolute error was 0.72 eV (21% of the mean size) in ωB97M-V, 0.85 (25%) in ωB97M(2) and 0.32 (9.4%) in CCSD(T). On the 3 that burn ligands, the mean absolute error was 1.68 eV (2.7% of the mean size) in ωB97M-V, 1.68 (2.7%) in ωB97M(2) and 0.32 (2.1%) in CCSD(T) (on the 1 that gave a value). No scored case had Rh or Ir.", "enthalpy_at_25_°C_eV": {"CCSD(T)": -10.34, "ωB97M-V": -11.42, "ωB97M(2)": -9.19}}}, "doses": [{"dose": "Mo(N(CH3)2)4", "sum": "5 Mo(N(CH3)2)4(g) → 5 Mo(N(CH3)2)2* + 4 HN(CH3)2(g) + 4 CH3NCH2(g) + 2 N(CH3)2*", "steps": [{"step": "Mo(N(CH3)2)4(g) → Mo(N(CH3)2)4*", "times": "5", "rev-vdW-DF2": [-2.5, 0.0, 3.7, 3.6, 3.6], "r²SCAN+rVV10": [-2.89, 0.0, 3.7, 3.6, 3.6], "optB88-vdW": [-2.49, 0.0, 3.7, 3.6, 3.6], "RPBE": [0.35, 0.35, -12.0, -11.0, -10.2]}, {"step": "Mo(N(CH3)2)4* → Mo(N(CH3)2)3* + N(CH3)2*", "times": "5", "note": "In DFT further bonds parted beyond its top.", "rev-vdW-DF2": [-1.49, 0.11, 12.0, 12.1, 12.3], "r²SCAN+rVV10": [-1.71, 0.1, 12.1, 12.2, 12.4], "optB88-vdW": [-1.37, 0.11, 11.9, 12.1, 12.2], "RPBE": [-1.63, 0.03, 12.9, 12.9, 12.9], "bonds_at_the_saddle": "Mo–N 2.98 Å", "log10_prefactor": 13.1}, {"step": "Mo(N(CH3)2)3* → Mo(N(CH3)2)2* + N(CH3)2*", "times": "5", "rev-vdW-DF2": [-1.12, 0.07, 11.9, 12.0, 12.1], "r²SCAN+rVV10": [-0.97, 0.12, 11.4, 11.6, 11.8], "optB88-vdW": [-1.09, 0.06, 12.0, 12.1, 12.2], "RPBE": [-1.15, 0.0, 13.0, 13.1, 13.1], "bonds_at_the_saddle": "Mo–N 2.87 Å", "log10_prefactor": 12.6}, {"step": "Mo(N(CH3)2)2* → Mo(CH3NCH2)(N(CH3)2)* + H*", "times": "4", "rev-vdW-DF2": [-0.02, 0.88, 5.0, 6.4, 7.5], "r²SCAN+rVV10": [-0.13, 0.85, 5.4, 6.7, 7.7], "optB88-vdW": [0.02, 0.99, 3.9, 5.5, 6.7], "RPBE": [-0.12, 0.77, 6.2, 7.4, 8.3], "bonds_at_the_saddle": "C–H 1.57 Å", "log10_prefactor": 14.2}, {"step": "Mo(CH3NCH2)(N(CH3)2)* → Mo(N(CH3)2)* + CH3NCH2*", "times": "4", "note": "Its top isn't a converged saddle, but is held where a learned potential's was.", "rev-vdW-DF2": [-0.33, 0.18, 10.7, 11.0, 11.2], "r²SCAN+rVV10": [-0.5, 0.11, 11.4, 11.6, 11.7], "optB88-vdW": [-0.38, 0.14, 11.2, 11.4, 11.5], "RPBE": [-0.31, 0.08, 11.7, 11.8, 11.9], "log10_prefactor": 12.6}, {"step": "Mo(N(CH3)2)* + N(CH3)2* → Mo(N(CH3)2)2*", "times": "4", "note": "Its top isn't a converged saddle, but is held where a learned potential's was.", "rev-vdW-DF2": [0.24, 0.66, 5.4, 6.6, 7.5], "r²SCAN+rVV10": [0.42, 0.81, 3.8, 5.3, 6.4], "optB88-vdW": [0.2, 0.61, 6.0, 7.1, 7.9], "RPBE": [0.55, 0.77, 4.3, 5.7, 6.7], "log10_prefactor": 12.5}, {"step": "N(CH3)2* + H* → HN(CH3)2*", "times": "4", "rev-vdW-DF2": [0.26, 1.16, 1.7, 3.8, 5.3], "r²SCAN+rVV10": [0.35, 1.31, 0.1, 2.5, 4.2], "optB88-vdW": [0.25, 1.15, 1.8, 3.9, 5.4], "RPBE": [0.13, 0.99, 3.6, 5.3, 6.6], "bonds_at_the_saddle": "N–H 1.44 Å", "log10_prefactor": 14.0}, {"step": "HN(CH3)2* → HN(CH3)2(g)", "times": "4", "rev-vdW-DF2": [1.27, 1.27, 4.7, 6.8, 8.3], "r²SCAN+rVV10": [1.4, 1.4, 3.4, 5.7, 7.4], "optB88-vdW": [1.28, 1.28, 4.6, 6.8, 8.2], "RPBE": [0.43, 0.43, 13.0, 13.1, 13.1], "log10_prefactor": 18.0}, {"step": "CH3NCH2* → CH3NCH2(g)", "times": "4", "rev-vdW-DF2": [1.97, 1.97, -1.7, 1.8, 4.2], "r²SCAN+rVV10": [2.22, 2.22, -4.4, -0.5, 2.3], "optB88-vdW": [1.99, 1.99, -1.9, 1.6, 4.1], "RPBE": [0.94, 0.94, 9.3, 10.8, 11.9], "log10_prefactor": 19.1}]}, {"dose": "SiH4", "sum": "5 Mo(N(CH3)2)2* + 2 N(CH3)2* + 3 SiH4(g) → Mo5Si3(s) + 12 HN(CH3)2(g)", "steps": [{"step": "Mo(N(CH3)2)2* → Mo(N(CH3)2)* + N(CH3)2*", "times": "5", "note": "Its top isn't a converged saddle, but is held where a learned potential's was.", "rev-vdW-DF2": [-0.24, 0.43, 8.4, 9.2, 9.8], "r²SCAN+rVV10": [-0.42, 0.4, 8.7, 9.5, 10.0], "optB88-vdW": [-0.2, 0.41, 8.6, 9.4, 9.9], "RPBE": [-0.55, 0.22, 10.6, 11.0, 11.3], "log10_prefactor": 13.0}, {"step": "Mo(N(CH3)2)* → Mo* + N(CH3)2*", "times": "5", "rev-vdW-DF2": [0.43, 0.83, 3.0, 4.6, 5.7], "r²SCAN+rVV10": [0.62, 0.86, 2.7, 4.3, 5.5], "optB88-vdW": [0.43, 0.82, 3.2, 4.7, 5.8], "RPBE": [0.76, 1.03, 0.9, 2.8, 4.2], "bonds_at_the_saddle": "Mo–N 3.19 Å", "log10_prefactor": 11.9}, {"step": "SiH4(g) → SiH4*", "times": "3", "rev-vdW-DF2": [-0.23, 0.0, 5.2, 5.1, 5.1], "r²SCAN+rVV10": [-0.23, 0.0, 5.2, 5.1, 5.1], "optB88-vdW": [-0.28, 0.0, 5.2, 5.1, 5.1], "RPBE": [0.11, 0.11, 3.1, 3.5, 3.9]}, {"step": "SiH4* → SiH3* + H*", "times": "3", "rev-vdW-DF2": [-1.01, 0.27, 8.9, 9.3, 9.7], "r²SCAN+rVV10": [-1.26, 0.27, 8.9, 9.4, 9.7], "optB88-vdW": [-0.86, 0.3, 8.6, 9.1, 9.5], "RPBE": [-0.69, 0.38, 7.6, 8.3, 8.8], "bonds_at_the_saddle": "Si–H 1.51 Å", "log10_prefactor": 11.7}, {"step": "SiH3* → SiH2* + H*", "times": "3", "rev-vdW-DF2": [-0.45, 0.0, 12.7, 12.7, 12.7], "r²SCAN+rVV10": [-0.49, 0.0, 12.7, 12.7, 12.7], "optB88-vdW": [-0.33, 0.01, 12.7, 12.7, 12.7], "RPBE": [-0.4, 0.0, 12.7, 12.7, 12.7], "bonds_at_the_saddle": "Si–H 1.77 Å", "log10_prefactor": 12.7}, {"step": "SiH2* → SiH* + H*", "times": "3", "note": "Its lowest proposed path had no saddle. Any further barrier is the height of a pose on that path over the lowest one.", "rev-vdW-DF2": [-0.53, 0.01, 12.9, 13.0, 13.1], "r²SCAN+rVV10": [-0.62, 0.01, 12.9, 13.0, 13.1], "optB88-vdW": [-0.54, 0.02, 12.8, 12.9, 13.0], "RPBE": [-0.53, 0.0, 13.0, 13.1, 13.1], "log10_prefactor": 13.1}, {"step": "SiH* → Si* + H*", "times": "3", "rev-vdW-DF2": [-0.17, 0.6, 7.2, 8.2, 9.0], "r²SCAN+rVV10": [-0.27, 0.7, 6.1, 7.4, 8.2], "optB88-vdW": [-0.17, 0.62, 7.0, 8.0, 8.8], "RPBE": [-0.13, 0.63, 6.9, 8.0, 8.8], "bonds_at_the_saddle": "Si–H 1.64 Å", "log10_prefactor": 13.5}, {"step": "N(CH3)2* + H* → HN(CH3)2*", "times": "12", "values": "as above"}, {"step": "HN(CH3)2* → HN(CH3)2(g)", "times": "12", "values": "as above"}, {"step": "Mo* → Mo(s)", "times": "5", "reaction_energy_eV": {"rev-vdW-DF2": -1.06, "r²SCAN+rVV10": -1.18, "optB88-vdW": -0.98, "RPBE": -0.94}}, {"step": "1/2 Mo(s) + Si* → 1/2 MoSi2(s)", "times": "10", "reaction_energy_eV": {"rev-vdW-DF2": -0.29, "r²SCAN+rVV10": -0.3, "optB88-vdW": -0.24, "RPBE": -0.3}}, {"step": "5/7 MoSi2(s) → 1/7 Mo5Si3(s) + Si*", "times": "7", "reaction_energy_eV": {"rev-vdW-DF2": 0.16, "r²SCAN+rVV10": 0.15, "optB88-vdW": 0.11, "RPBE": 0.16}}]}]}, "competing_reactions": {"fastest_steps_of_each_reactant_and_ligand": {"Mo(N(CH3)2)4*": [{"step": "Mo(N(CH3)2)4* → Mo(N(CH3)2)3* + N(CH3)2*", "values": "as above"}, {"step": "Mo(N(CH3)2)4* + H* → Mo(N(CH3)2)3* + HN(CH3)2*", "note": "Its top isn't a converged saddle, but is held where a learned potential's was. In DFT further bonds parted beyond its top.", "rev-vdW-DF2": [-1.23, 1.03, 5.1, 6.9, 8.2], "r²SCAN+rVV10": [-1.36, 1.28, 2.4, 4.7, 6.3], "optB88-vdW": [-1.12, 1.02, 5.1, 6.9, 8.2], "RPBE": [-1.5, 0.96, 5.9, 7.5, 8.7], "log10_prefactor": 15.9}, {"step": "Mo(N(CH3)2)4* → Mo(CH3NCH2)(N(CH3)2)3* + H*", "rev-vdW-DF2": [-0.44, 1.08, 4.8, 6.6, 7.8], "r²SCAN+rVV10": [-0.62, 1.26, 2.9, 4.9, 6.4], "optB88-vdW": [-0.39, 0.97, 6.0, 7.5, 8.6], "RPBE": [-0.34, 0.69, 8.9, 10.0, 10.7], "bonds_at_the_saddle": "C–H 1.71 Å", "log10_prefactor": 16.0}, {"step": "Mo(N(CH3)2)4* → Mo(N(CH3)2)4(g)", "rev-vdW-DF2": [2.5, 2.5, -1.8, 2.5, 5.6], "r²SCAN+rVV10": [2.89, 2.89, -5.9, -0.8, 2.7], "optB88-vdW": [2.49, 2.49, -1.6, 2.7, 5.7], "RPBE": [-0.35, 0.0, 13.0, 13.1, 13.1], "log10_prefactor": 24.6}], "SiH4*": [{"step": "SiH4* → SiH4(g)", "rev-vdW-DF2": [0.23, 0.23, 11.4, 11.6, 11.8], "r²SCAN+rVV10": [0.23, 0.23, 11.5, 11.7, 11.8], "optB88-vdW": [0.28, 0.28, 10.8, 11.2, 11.4], "RPBE": [-0.11, 0.0, 13.0, 13.1, 13.1], "log10_prefactor": 13.7}, {"step": "SiH4* → SiH3* + H*", "values": "as above"}], "N(CH3)2*": [{"step": "N(CH3)2* → CH3NCH2* + H*", "rev-vdW-DF2": [-0.11, 1.08, 3.0, 4.8, 6.0], "r²SCAN+rVV10": [-0.21, 1.1, 2.9, 4.7, 5.9], "optB88-vdW": [-0.16, 1.04, 3.5, 5.2, 6.4], "RPBE": [0.12, 1.12, 2.7, 4.5, 5.8], "bonds_at_the_saddle": "C–H 1.63 Å", "log10_prefactor": 14.3}]}, "the_precursor_alone": {"about": "One dose and purge of the precursor on the clean face at 400 °C, in rev-vdW-DF2's simulation.", "gases_given_off_less_taken_up_per_nm2": {"CH3NCH2(g)": 66000, "HN(CH3)2(g)": 53000, "C2H4(g)": 97, "NH3(g)": 75, "HCN(g)": 45}, "left_on_each_nm2": {"N*": 5.8, "C*": 0.085}, "one_of_its_routes": "Mo(N(CH3)2)4(g) → Mo(s) + 2 HN(CH3)2(g) + 2 CH3NCH2(g)", "steps": [{"step": "Mo(N(CH3)2)4(g) → Mo(N(CH3)2)4*", "values": "as above"}, {"step": "Mo(N(CH3)2)4* → Mo(N(CH3)2)3* + N(CH3)2*", "values": "as above"}, {"step": "Mo(N(CH3)2)3* → Mo(N(CH3)2)2* + N(CH3)2*", "values": "as above"}, {"step": "Mo(N(CH3)2)2* → Mo(CH3NCH2)(N(CH3)2)* + H*", "values": "as above"}, {"step": "Mo(CH3NCH2)(N(CH3)2)* → Mo(N(CH3)2)* + CH3NCH2*", "values": "as above"}, {"step": "Mo(N(CH3)2)* → Mo* + N(CH3)2*", "values": "as above"}, {"step": "N(CH3)2* → CH3NCH2* + H*", "values": "as above"}, {"step": "N(CH3)2* + H* → HN(CH3)2*", "times": "2", "values": "as above"}, {"step": "HN(CH3)2* → HN(CH3)2(g)", "times": "2", "values": "as above"}, {"step": "CH3NCH2* → CH3NCH2(g)", "times": "2", "values": "as above"}, {"step": "Mo* → Mo(s)", "values": "as above"}]}, "by_thermodynamics": {"Mo(N(CH3)2)4": {"reaction": "3/2 MoSi2(s) + Mo(N(CH3)2)4(g) → Si3N4(s) + 5/2 MoC(s) + H2(g) + 11/2 CH4(g)", "electronic energy, and free energy at 200, 300 and 400 °C with each gas at 1 bar, in eV": {"rev-vdW-DF2": [-10.64, -14.17, -14.76, -15.35], "r²SCAN+rVV10": [-11.42, -14.95, -15.54, -16.13], "optB88-vdW": [-11.18, -14.71, -15.3, -15.88], "RPBE": [-9.07, -12.6, -13.19, -13.77]}}, "SiH4": {"reaction": "SiH4(g) → Si(s) + 2 H2(g)", "electronic energy, and free energy at 200, 300 and 400 °C with each gas at 1 bar, in eV": {"rev-vdW-DF2": [-0.24, -0.74, -0.84, -0.94], "r²SCAN+rVV10": [-0.18, -0.69, -0.78, -0.88], "optB88-vdW": [-0.2, -0.7, -0.8, -0.9], "RPBE": [0.0, -0.51, -0.6, -0.7]}}}, "decomposition_in_the_gas": {"method": "Single points in Gaussian bases in our DFT code, on PBE0-D3(BJ) structures, for the single steps that a search with the learned potential OrbMol-v2 found likeliest. Saddles have transition-state theory's rates, and bonds that break without one a ceiling, from rejoining at every collision. Surfaces, chains and routes of several steps aren't counted, and can be far faster. Against 5 measured rates of silanes' and aluminium alkyls' eliminations at high pressure, the rates were off by a mean factor of 18.1 in ωB97M-V, 19.8 in PBE0-D3(BJ) and 86.0 in r²SCAN-D4. So ωB97M-V missed our pass mark (tenfold, with differences under 50% off and 85% right in sign). No transition metal's rate was checked, nor the slowing at low pressure. These rates aren't in the simulation.", "Mo(N(CH3)2)4": {"fastest_at_400_°C": "Mo(N(CH3)2)4 → Mo(N(CH3)2)3(CH3N) + CH3", "log10 of a ceiling on the calculated channels' forward rate per second at 200, 300 and 400 °C": {"ωB97M-V": [-1.0, 2.5, 5.1], "PBE0-D3(BJ)": [0.7, 4.1, 6.2], "r²SCAN-D4": [4.8, 6.6, 6.8], "ωB97M(2)": [0.7, 4.1, 6.2]}}, "SiH4": {"fastest_at_400_°C": "SiH4 → SiH2 + H2", "doubts": ["This molecule is one of the check's. At 837 °C and high pressure, ωB97M-V's rate for single molecules is 7.4 times too slow."], "log10 of the calculated channels' forward rate per second at 200, 300 and 400 °C": {"ωB97M-V": [-13.9, -9.4, -6.3], "PBE0-D3(BJ)": [-14.8, -10.2, -6.9], "r²SCAN-D4": [-15.2, -10.5, -7.2], "ωB97M(2)": [-14.9, -10.2, -7.0], "CCSD(T)": [-14.4, -9.8, -6.7]}}}}, "simulated_growth": {"about": "Simulated every 25 °C. Growth is the metal's atoms a nm² in the last cycle, and counts from 0.15. It's unlimited, as in chemical vapour deposition, if it's over 30 or if a dose of the precursor by itself still deposits over a quarter as much after 200 to 1,900 s of it, on the shared steps, which lack any traps or routes that this cycle's add. That deposit may then still be changing, by tenfold or more. What one reactant deposits otherwise is named at about that share, and etching is a net loss of the metal. Such rates assume an endless supply of gas. Self-limited growth needn't be saturated, since the cycle may clear the residues that stop a reactant by itself. A window is where growth is self-limited, the metal's share of the deposit is within 9 at.% of the film's, the precursor doesn't go on depositing with its residues, and no foreign solid is named. One is named only if it's favoured at the end of every dose (in unlimited growth, of the precursor's), among the elements and the incomplete set of compounds, nearly all binary, that were calculated. The face also has to hold over one atom a nm² of each of its foreign elements, even if only in whole ligands, so a solid may be favoured within a window too. Of several, the one that gains most for each of its atoms is named, though another may be more stable. All four functionals put every checked deposition from a halide, a carbonyl or RuO4 too far uphill, by about half of its enthalpy's mean size, so a lack of growth, or etching, may be false even where they agree.", "doubt": "Any metal from the precursor by itself grows at this compound face's rates, though it would soon cover the face, so such growth may be false. The precursor's carbon has no sink in the model's main runs, so any that stays shuts the face, and limits the growth by assumption. A lack of deposition by the precursor alone, or a window's upper end, is therefore no sign that it's stable. In the other limit, if its carbon can also become graphite with no barrier, which may be too easy, the precursor alone first goes on depositing at 50 °C in rev-vdW-DF2. In rev-vdW-DF2 at 50 °C a dose converts or removes nearly all of the main solid in the one layer within reach, so with a deeper reach it might go on. Near or below the simulated amounts of N*, DFT's layers rebuild the face or react, so their saturation is unsure, and a real face may go on reacting.", "rev-vdW-DF2": {"outcomes": {"50 °C": "self-limited growth, off the film's composition; a dose converts or removes nearly all of the main solid within reach, so the amounts may depend on that assumed depth", "75 °C": "unlimited growth, off the film's composition", "100 to 150 °C": "unlimited growth, off the film's composition, with solid MoC favoured", "175 to 200 °C": "unlimited growth, off the film's composition, with solid Mo2C favoured", "225 to 250 °C": "unlimited growth, off the film's composition", "275 to 325 °C": "unlimited growth, off the film's composition, with solid Mo2C favoured", "350 °C": "unlimited growth, off the film's composition, with solid MoC favoured", "375 to 450 °C": "unlimited growth, off the film's composition, with solid MoC favoured; the precursor by itself deposits more if its residues can form Mo2N", "475 °C": "unlimited growth, with solid MoN favoured; a dose converts or removes nearly all of the main solid within reach, so the amounts may depend on that assumed depth; the precursor by itself deposits more if its residues can form Mo2N", "500 to 575 °C": "unlimited growth, with solid Mo2N favoured; a dose converts or removes nearly all of the main solid within reach, so the amounts may depend on that assumed depth; the precursor by itself deposits more if its residues can form Mo2N", "600 °C": "unlimited growth, with solid Mo2N favoured; the precursor by itself deposits more if its residues can form Mo2N", "625 to 650 °C": "unlimited growth, with solid Mo2N favoured; the precursor by itself deposits more if its residues can form Mo2C"}, "°C": [150, 200, 250, 350, 400]}, "r²SCAN+rVV10": {"outcomes": {"125 to 175 °C": "unlimited growth, off the film's composition, with solid MoC favoured", "200 to 325 °C": "unlimited growth, off the film's composition", "350 to 375 °C": "unlimited growth, off the film's composition, with solid Mo2C favoured", "400 to 575 °C": "unlimited growth, off the film's composition, with solid MoC favoured", "600 to 650 °C": "unlimited growth, with solid Si3N4 favoured; a dose converts or removes nearly all of the main solid within reach, so the amounts may depend on that assumed depth; the precursor by itself deposits more if its residues can form Mo2N"}, "°C": [150, 200, 250, 350, 400]}, "optB88-vdW": {"outcomes": {"50 °C": "unlimited growth, off the film's composition", "75 °C": "unlimited growth, off the film's composition, with solid Si3N4 favoured", "100 to 225 °C": "unlimited growth, off the film's composition, with solid MoC favoured", "250 °C": "unlimited growth, off the film's composition, with solid Mo2C favoured", "275 °C": "unlimited growth, off the film's composition, with solid MoC favoured; the precursor by itself deposits more if its residues can form Mo2N", "300 to 350 °C": "unlimited growth, off the film's composition, with solid MoC favoured; a dose converts or removes nearly all of the main solid within reach, so the amounts may depend on that assumed depth; the precursor by itself deposits more if its residues can form Mo2N", "375 °C": "unlimited growth, with solid MoC favoured; a dose converts or removes nearly all of the main solid within reach, so the amounts may depend on that assumed depth; the precursor by itself deposits more if its residues can form Mo2N", "400 to 450 °C": "unlimited growth, with solid Si3N4 favoured; a dose converts or removes nearly all of the main solid within reach, so the amounts may depend on that assumed depth; the precursor by itself deposits more if its residues can form Mo2N", "475 to 525 °C": "unlimited growth, with solid Si3N4 favoured; the precursor by itself deposits more if its residues can form Mo2N", "550 to 650 °C": "unlimited growth, with solid Si3N4 favoured; a dose converts or removes nearly all of the main solid within reach, so the amounts may depend on that assumed depth; the precursor by itself deposits more if its residues can form Mo2N"}, "°C": [150, 200, 250, 350, 400]}, "RPBE": {"outcomes": {"50 to 650 °C": "no growth of MoSi2"}, "°C": [150, 200, 250, 350, 400], "Mo in a cycle": [0, 0, 0, 0, 0, 0, 0], "Si in a cycle": [0, 0, 0, 0, 0, 0, 0], "Mo from the precursor alone, with no sink for its carbon": [0, 0, 0, 0, 0, 0, 0], "Mo from the precursor alone, if its residues can form solids, and its carbon graphite, with no barrier": [0, 0, 0, 0, 0, 0, 0], "C left in broken ligands by its first dose": [0, 0, 0, 0, 0, 0, 0], "at_400_°C_where_the_cycles_give_no_growth": {"left_on_each_nm2": {"Si*": 11}}}, "rev-vdW-DF2, if every adsorbate crowds every other": {"50 to 75 °C": "no growth of MoSi2", "100 to 300 °C": "unlimited growth, off the film's composition", "325 °C": "unlimited growth, off the film's composition, with solid Mo2C favoured", "350 to 375 °C": "unlimited growth, off the film's composition, with solid MoC favoured", "400 to 475 °C": "unlimited growth, off the film's composition, with solid MoC favoured; the precursor by itself deposits more if its residues can form Mo2N", "500 to 525 °C": "unlimited growth, off the film's composition, with solid Mo2N favoured; the precursor by itself deposits more if its residues can form Mo2N", "550 °C": "unlimited growth, with solid Mo2N favoured; the precursor by itself deposits more if its residues can form Mo2N", "575 to 600 °C": "no growth of MoSi2; the precursor by itself deposits more if its residues can form Mo2N", "625 to 650 °C": "no growth of MoSi2; the precursor by itself deposits more if its residues can form Mo2C"}}, "one_simulated_cycle": {"about": "Cycle 43 of rev-vdW-DF2's simulation at 50 °C, on each nm². Only the largest amounts are given.", "doses": [{"dose": "Mo(N(CH3)2)4", "gases_given_off_less_taken_up": {"CH3NCH2(g)": 1.9, "Mo(N(CH3)2)4(g)": -1.7, "HN(CH3)2(g)": 0.86, "H2(g)": 0.1}, "left_after_its_purge": {"H*": 15, "SiN(CH3)2*": 1.6, "Mo(N(CH3)2)2*": 1.2, "SiHN(CH3)2*": 1.1, "Mo(N(CH3)2)*": 0.89, "N(CH3)2*": 0.61}, "change_in_solids": {"Mo3Si(s)": 1.9, "Mo5Si3(s)": -1.1}}, {"dose": "SiH4", "gases_given_off_less_taken_up": {"HN(CH3)2(g)": 4.0, "H2(g)": 0.079}, "left_after_its_purge": {"H*": 15, "SiN(CH3)2*": 0.89, "Mo(N(CH3)2)*": 0.66, "SiH*": 0.24, "SiHN(CH3)2*": 0.14}, "change_in_solids": {"Mo3Si(s)": -1.6, "Mo5Si3(s)": 1.3}}]}, "simulated_window_up_to_400_°C": {"rev-vdW-DF2": "none", "r²SCAN+rVV10": "none", "optB88-vdW": "none", "RPBE": "none", "agreement": "No functional has one.", "rev-vdW-DF2, if every adsorbate crowds every other": "none", "self-limited growth, without the window's other conditions": {"rev-vdW-DF2": "50 °C", "r²SCAN+rVV10": "none", "optB88-vdW": "none", "RPBE": "none"}}}